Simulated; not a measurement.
{"formula": "NH4ReO4", "space_group": "I4_1/a", "property": "refractive index and optical absorption", "method": {"name": "r²SCAN+rVV10 by independent particles, moved to HSE06's gap, without excitons, local fields, phonons or spin–orbit coupling", "program": "dft", "known_error": "In our tests on three crystals of molecules or rare-gas atoms the refractive index was 6 to 9% too high, partly because their relaxed cells are denser than the measured ones."}, "notes": ["If p, d or f levels of Re form a band edge, spin–orbit coupling mixes them, which can brighten a weak or forbidden transition, though not one that parity forbids.", "The onsets rest on HSE06's gap, which is too narrow in such crystals, and leave out excitons, which lower a real edge and so take back much of that error, or reverse it. In our two tests, that gap lay 0.3 and 0.4 eV above the measured edge of absorption.", "The remaining notes are on the crystal's structure and ground state.", "In a crystal of molecules, the gap in r²SCAN+rVV10 was typically 35 to 45% narrower than by G₀W₀ in our tests."], "structure": {"origin_choice": 2, "cell": {"a": 5.965, "c": 12.152}, "sites": [["N", "4a", 0, 0.25, 0.125], ["H", "16f", 0.0478, 0.1192, 0.1747], ["Re", "4b", 0, 0.25, 0.625], ["O", "16f", 0.1293, 0.4501, 0.7062]], "relaxed_in": "r²SCAN+rVV10", "starting_structure": "a measured one, of the deuterated compound, from the Crystallography Open Database"}, "values": {"refractive_index_at_long_wavelengths": 1.82, "electronic_permittivity": 3.33, "refractive_index_at_589_nm": 1.86, "refractive_index_at_589_nm_by_polarisation": {"across c": 1.85, "along c": 1.88}, "birefringence_at_long_wavelengths": 0.02, "birefringence_at_589_nm": 0.022, "abbe_number": 32, "onset_of_direct_absorption_at_1_per_μm_eV": 5.82, "onset_above_band_gap_eV": 0.09, "onset_of_direct_absorption_at_10_per_μm_eV": 5.93, "direct_absorption_at_589_nm_per_μm": 0, "efficiency_of_an_ideal_solar_cell_0.5_μm_thick_by_direct_absorption_percent": 0.0}, "measured": ["The measured refractive index is 1.679, for light polarised along c, by grain immersion in white light, on a powder (Swanson et al., NBS Circular 539, 1960).", "The measured refractive index is 1.646, for light polarised in the basal plane, by grain immersion in white light, on a powder (Swanson et al., NBS Circular 539, 1960).", "An index that is measured with visible or near-infrared light lies above its long-wavelength limit, and the more so the nearer the light is to the gap."], "ground_state": {"method": "r²SCAN+rVV10", "program": "dft", "energy_above_hull_meV_per_atom": 0, "magnetic_order": "none"}, "notes_on_the_results": {"notes": ["Every transition is moved up by 1.10 eV, which makes the least direct gap 5.73 eV, as in HSE06. That is also its band gap.", "The transition across r²SCAN+rVV10's least direct gap, at Γ, is forbidden or nearly so: its Kane energy 2|p|²/m is under 0.01 eV. The first transition at that point whose mean Kane energy is 1 eV or more lies 0.36 eV higher.", "The polarisations' onsets lie close together: their spread, from where one reaches 1 per μm to where all do, is 0.05 eV.", "Up to 13 eV, the mean ε₂, smoothed by 0.1 eV, has 5 peaks, of which the lowest in energy and the most prominent are 12 at 6.3 eV, 3.9 at 9.2 eV, 6.6 at 10.1 eV and 3.8 at 11.9 eV."]}, "run_times": {"this_property": ["HSE06 single point with band energies (20 atoms, 32 k-points, bands at 3 k-points): 7 s on 16 vCPUs (AMD EPYC).", "r²SCAN+rVV10 single point with independent-particle optics (20 atoms, 75 k-points, 110 bands, k·p interpolation between the k-points): 50 s on 4 vCPUs (Intel Xeon).", "r²SCAN+rVV10 single point with independent-particle optics (20 atoms, 75 k-points, 1 k-point for the optics, 45 empty bands): 26 s on 4 vCPUs (Intel Xeon).", "Together these used 6.9 vCPU-minutes."]}}